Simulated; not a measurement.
{"subject": "GaN with Al on 6.25% of the Ga sites (2.7×10²¹ cm⁻³)", "series": ["Dopants on 6.25% of the Ga sites of GaN (2.7×10²¹ cm⁻³)", "Al on Ga in GaN"], "host": {"name": "GaN", "space_group": "P6_3mc", "conventional_vectors_ang": {"a": [1.592, 2.757, 0.0], "b": [1.592, -2.757, 0.0], "c": [0.0, 0.0, -5.184]}, "about": "Its lattice was relaxed beforehand in our DFT code, with r²SCAN.", "conduction_edge_at": "Γ", "valence_edge_at": "Γ"}, "cell": {"about": "One neutral dopant in a periodic cell with the undoped lattice, so the dopants form an ordered array, all of them substitutional, with no pairs, clusters or compensating defects. It doesn't show whether so much can be dissolved, or how much of it would be active in a real sample. In particular, one neutral dopant can't form a negative DX centre by taking another's electron.", "formula": "Ga15N16Al", "nearest_dopants_apart_ang": 6.4, "vectors_ang": [[3.184, -5.515, 0.0], [-3.184, -5.515, 0.0], [0.0, 0.0, -10.369]]}, "structure": {"method": "r²SCAN in VASP 6.6.1 (our patched build), on a k-mesh of 4×4×4, shifted off Γ, with our own optimiser. PBEsol first relaxed 6 starts with no symmetry in a cell of 72 atoms: the dopant on its site, with its neighbours moved out or in, with a bond broken in either of two ways, and shaken. r²SCAN then relaxed the lowest few there, each with the symmetry that it nearly had, and the best once more with no symmetry and a bond stretched. The lowest, and up to three others that might be lower at this concentration, were then relaxed in this cell. A form with less symmetry is taken only if it's lower by about 0.03 eV. In r²SCAN, a dopant whose valence differs from the replaced atom's began with a moment, and unless one is given lost it, or was lower without it. A hybrid's own relaxation, which wasn't run, might trap a carrier that this leaves free.", "site": "Ga site, beside 4 N", "point_group": "3m", "keeps_the_site's_symmetry": true, "dopant's_move_ang": 0.0, "bonds_ang": ["N 1.899", "N 1.899", "N 1.899", "N 1.899"], "the_replaced_atom's_bonds_ang": ["N 1.946", "N 1.946", "N 1.946", "N 1.954"], "atoms_near_the_dopant_ang": ["Al 0.000 0.000 0.000", "N 0.000 1.796 -0.615", "N 0.000 0.000 1.899", "N -1.556 -0.898 -0.615", "N 1.556 -0.898 -0.615", "Ga 0.000 1.835 -2.577", "Ga -1.589 -0.918 -2.577", "Ga 1.589 -0.918 -2.577", "Ga 0.000 1.831 2.584", "Ga -1.586 -0.915 2.584", "Ga 1.586 -0.915 2.584"]}, "lattice_strain": {"method": "r²SCAN in VASP 6.6.1 (our patched build): the doped cell's stress, less the undoped cell's and corrected for the plane waves' cutoff and the forces left on its atoms, over the host's stiffness. This is the strain that would free the cell, to first order, averaged over the dopant's orientations. It includes the free carriers' own effect. The bands below are at the undoped lattice, and the gap's further change is the undoped host's under this strain, in r²SCAN.", "known_error": "Against measured lattices, for 17 dopants in Si, Ge, diamond, GaAs, GaSb and two oxides, the median error in the strain over the dopants' density was 0.25 Å³, or 9%, with every sign right, which passed our check. In those oxides, Nb's in SrTiO₃ was 1% too large, and Sn's in In₂O₃ 37% too small. It has no layered host.", "mean_linear_strain_percent": -0.192, "by_axis_percent": {"across c": -0.174, "along c": -0.23}, "linear_strain_over_the_dopants'_density_ang3": -0.7, "gap's_further_change_eV": 0.042}, "bands": {"method": "Each method is a self-consistent run in VASP 6.6.1 (our patched build) on the structure above, with a Gaussian smearing of 0.08 eV and no spin–orbit coupling. Our own script unfolds its orbitals by projecting them on the host's Bloch states. A doped cell's band edge is where most of the weight of the host's edge state has gone, so the dopant's own states may lie in the gap beyond it. Where the dopant splits degenerate states, an edge or valley is the mean of those that fold onto one k-point of the cell. Changes are from the same cell with no dopant, and an edge's own shift is against the mean potential at the cores of the host's atoms beyond the dopant's neighbours. A share on an atom is that of the weight within all the atoms' spheres. Carriers count as free where over half of their orbital (or 35%, if that gives a whole number of them) lies on the host's few states nearest the edge, or nearly all on its nearest dozen, and the edge itself holds some. Two filled orbitals that share one such state evenly count as one. The plane waves reach 430 eV, with the PAW files Al_GW, Ga_d_GW and N_GW. The array folds host states near the conduction edge onto each other, and the dopant's self-consistent potential mixes them. The scattering potential is the root-mean-square matrix element between those that first become nearly level, about 1.21 eV from the edge and 0.61 Å⁻¹ apart, times the cell's volume. Where a second band is nearly level at the same wavevector, the mean includes the element with it too, which may be zero by symmetry. In the Born approximation the rate of scattering between them goes as its square. It isn't a mobility, and says nothing of scattering between other states. It's left out where the dopant mixes them strongly with further levels.", "known_error": "For 11 isovalent dopants in tetrahedral hosts and In₂O₃, HSE06's change of gap, with the lattice free, always had the measured sign, and a median error of 0.02 eV, or 18% (15 to 34% in the meta-GGAs). It missed our check on the differences between one host's dopants. In our tests on F in ZnO and Al in Si, a cutoff of 620 eV with finer grids moved the meta-GGAs' change of gap, Fermi level and mass by at most 1%. For Al in 54 atoms of Si, a finer k-mesh moved HSE06's by 3%, 1% and under 1%. The array's shape matters. For 147 dopants in two shapes of cell, scaled to one concentration, r²SCAN's change of gap differed by a median of 0.012 eV (28% of it), and for one in ten by over 0.04 eV, or more than its own size. ", "HSE06, a screened hybrid": {"k_mesh": "3×3×3, through Γ", "spin": "It was run without spin.", "outcome": "It gives no free carriers.", "undoped_gap_eV": 3.199, "gap_change_eV": 0.09, "conduction_edge": {"shift_eV": 0.05, "weight_kept_percent": 100, "on_the_dopant_percent": 1.1}, "valence_edge": {"shift_eV": -0.039, "weight_kept_percent": 97, "on_the_dopant_percent": 0.5}, "gap_between_the_cell's_filled_and_empty_bands_at_the_k_points_run_eV": 3.288, "conduction_band_at_the_level_that_one_electron_for_each_dopant_would_reach": {"slope_over_the_undoped_band's": 1.0, "with_only_the_seven_nearest_put_down_to_the_array": 0.99, "with_the_array's_own_slowing": 0.99, "weight_kept_percent": 99, "on_the_dopant_percent": 0.8, "mostly_in_its_shell": "s", "on_the_replaced_atom_when_undoped_percent": 2.1}, "scattering_potential_for_electrons_eV_ang3": 17.0}, "r²SCAN, a meta-GGA": {"k_mesh": "6×6×6, shifted off Γ", "spin": "It was run without spin.", "outcome": "It gives no free carriers.", "undoped_gap_eV": 2.327, "gap_change_eV": 0.098, "conduction_edge": {"shift_eV": 0.057, "weight_kept_percent": 100, "on_the_dopant_percent": 1.1}, "valence_edge": {"shift_eV": -0.041, "weight_kept_percent": 97, "on_the_dopant_percent": 0.5}, "gap_between_the_cell's_filled_and_empty_bands_at_the_k_points_run_eV": 2.424, "conduction_band_at_the_level_that_one_electron_for_each_dopant_would_reach": {"slope_over_the_undoped_band's": 1.0, "with_only_the_seven_nearest_put_down_to_the_array": 0.99, "with_the_array's_own_slowing": 0.99, "weight_kept_percent": 99, "on_the_dopant_percent": 0.8, "mostly_in_its_shell": "s", "on_the_replaced_atom_when_undoped_percent": 2.2}, "scattering_potential_for_electrons_eV_ang3": 18.0}, "TASK, a meta-GGA made for band gaps": {"k_mesh": "6×6×6, shifted off Γ", "spin": "It was run without spin.", "outcome": "It gives no free carriers.", "undoped_gap_eV": 2.987, "gap_change_eV": 0.111, "conduction_edge": {"shift_eV": 0.068, "weight_kept_percent": 99, "on_the_dopant_percent": 0.9}, "valence_edge": {"shift_eV": -0.043, "weight_kept_percent": 97, "on_the_dopant_percent": 0.4}, "gap_between_the_cell's_filled_and_empty_bands_at_the_k_points_run_eV": 3.097, "conduction_band_at_the_level_that_one_electron_for_each_dopant_would_reach": {"slope_over_the_undoped_band's": 0.99, "with_only_the_seven_nearest_put_down_to_the_array": 0.99, "with_the_array's_own_slowing": 0.99, "weight_kept_percent": 99, "on_the_dopant_percent": 0.6, "mostly_in_its_shell": "s", "on_the_replaced_atom_when_undoped_percent": 2.3}, "scattering_potential_for_electrons_eV_ang3": 21.0}, "LAK, a meta-GGA made for gaps and bonding": {"k_mesh": "6×6×6, shifted off Γ", "spin": "It was run without spin.", "outcome": "It gives no free carriers.", "undoped_gap_eV": 2.704, "gap_change_eV": 0.098, "conduction_edge": {"shift_eV": 0.056, "weight_kept_percent": 100, "on_the_dopant_percent": 1.1}, "valence_edge": {"shift_eV": -0.041, "weight_kept_percent": 97, "on_the_dopant_percent": 0.4}, "gap_between_the_cell's_filled_and_empty_bands_at_the_k_points_run_eV": 2.801, "conduction_band_at_the_level_that_one_electron_for_each_dopant_would_reach": {"slope_over_the_undoped_band's": 0.99, "with_only_the_seven_nearest_put_down_to_the_array": 0.99, "with_the_array's_own_slowing": 0.99, "weight_kept_percent": 99, "on_the_dopant_percent": 0.8, "mostly_in_its_shell": "s", "on_the_replaced_atom_when_undoped_percent": 2.3}, "scattering_potential_for_electrons_eV_ang3": 20.0}, "agreement": "The methods agree on the number of free carriers. At the undoped lattice the gap widens in HSE06, r²SCAN, TASK and LAK."}, "run_times": ["PBEsol relaxation of a doped cell in VASP, 6 runs (72 atoms): 257 to 372 s each on 8 vCPUs (AMD EPYC).", "r²SCAN relaxation of a doped cell in VASP, 2 runs (72 atoms): 826 to 1,934 s each on 32 vCPUs (AMD EPYC).", "r²SCAN relaxation of a doped cell in VASP (32 atoms): 390 s on 16 vCPUs (Intel Xeon).", "r²SCAN stress of the doped cell in VASP (32 atoms): 696 s on 16 vCPUs (AMD EPYC).", "r²SCAN stress of the undoped cell in VASP (32 atoms): 796 s on 16 vCPUs (AMD EPYC).", "r²SCAN bands of the doped cell in VASP (32 atoms): 322 s on 16 vCPUs (AMD EPYC).", "r²SCAN bands of the undoped cell in VASP (32 atoms): 345 s on 16 vCPUs (AMD EPYC).", "TASK bands of the doped cell in VASP (32 atoms): 670 s on 16 vCPUs (AMD EPYC).", "TASK bands of the undoped cell in VASP (32 atoms): 553 s on 16 vCPUs (AMD EPYC).", "LAK bands of the doped cell in VASP (32 atoms): 644 s on 16 vCPUs (AMD EPYC).", "LAK bands of the undoped cell in VASP (32 atoms): 384 s on 16 vCPUs (AMD EPYC).", "HSE06 bands of the doped cell in VASP (32 atoms): 2,433 s on 32 vCPUs (AMD EPYC).", "HSE06 bands of the undoped cell in VASP (32 atoms): 2,737 s on 32 vCPUs (AMD EPYC)."]}